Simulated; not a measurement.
{"formula": "NiPdPtAl", "space_group": "Pmmm", "property": "electric field gradients and quadrupole couplings", "method": {"name": "r²SCAN", "program": "our DFT code", "known_error": "These runs use our DFT code's usual PAW data, as the ground state did."}, "notes": ["The gradients are for atoms at rest. Vzz is the tensor's principal value of largest size. A coupling is the size of eQVzz/h, for the isotope's tabulated quadrupole moment Q (Stone, IAEA, INDC(NDS)-0833, 2021).", "Spin–orbit coupling is left out, which can move the gradients at and beside Pt. In our tests it moved some heavy elements' by next to nothing, and Bi's in Bi₂Se₃ by over half.", "We haven't compared a gradient at Pt with measurement, so the known error doesn't cover it.", "The gradients are those of the magnetic state, whose order, uneven filling of the orbitals or slight distortion can give a site a gradient or an asymmetry that the structure's symmetry forbids. Where it makes a site's atoms differ, the largest is given. An NQR line leaves out the hyperfine field of that order, which would split it.", "The remaining notes are on the crystal's structure and ground state.", "r²SCAN can give a metal moments that are too large, or that the real one lacks, and can choose the wrong order."], "caution": "Some of these results are doubtful; see the notes after them.", "values": {"sites": {"Ni": {"Vzz_1e21_V_per_m2": -1.24, "asymmetry": 0.16, "isotope": "61Ni", "quadrupole_coupling_size_MHz": 4.84, "highest_NQR_line_MHz": 2.43}, "Pd": {"Vzz_1e21_V_per_m2": -6.72, "asymmetry": 0.58, "isotope": "105Pd", "quadrupole_coupling_size_MHz": 107, "highest_NQR_line_MHz": 30.4}, "Pt": {"Vzz_1e21_V_per_m2": -16.7, "asymmetry": 0.5, "Vzz_axis": "along c"}, "Al": {"Vzz_1e21_V_per_m2": 0.44, "asymmetry": 0.2, "isotope": "27Al", "quadrupole_coupling_size_MHz": 1.55, "highest_NQR_line_MHz": 0.46}}}, "structure": {"cell": {"a": 3.544, "b": 3.88, "c": 3.913}, "sites": [["Ni", "1a", 0, 0, 0], ["Pd", "1f", 0.5, 0.5, 0], ["Pt", "1d", 0.5, 0, 0.5], ["Al", "1g", 0, 0.5, 0.5]], "relaxed_in": "r²SCAN", "starting_structure": "a calculated one from the Alexandria database"}, "ground_state": {"method": "r²SCAN", "program": "our DFT code", "energy_above_hull_meV_per_atom": 52, "magnetic_order": "ferromagnetic"}, "notes_on_the_results": {"notes": ["By Löwdin's projections in our DFT code, Pt's d orbitals hold 9.06 electrons, and dxy + dx²−y² − (dxz + dyz)/2 − dz² is −0.02, with z along the axis of Vzz. These counts move charge from anions to cations, so they compare only between sites with like neighbours, and to about 0.03 electron. A positive imbalance makes Vzz more positive, but uneven p orbitals, which aren't counted, often outweigh it.", "The gradient at Pd and Pt is what is left of large parts that cancel. In our repeats of gradients over 0.3 × 10²¹ V/m² that passed our other checks, our DFT code's and VASP's sizes differed by over a quarter at 3 of 36 sites of Pd.", "The gradient at Ni is less sure than the known error says. In our repeats of gradients over 0.3 × 10²¹ V/m² that passed our other checks, our DFT code's and VASP's sizes differed by over a quarter at 17 of 48 sites of Ni, against 4% of the sites of most other elements.", "At Ni, Pd and Al, a coarser mesh of k-points may change the gradient by up to a quarter, or by 0.04 × 10²¹ V/m² where it is small."]}, "run_times": {"this_property": ["Our DFT code, r²SCAN single point with electric field gradients (4 atoms, 17,600 k-points, spin-polarised): 2.3 min on 16 vCPUs (Intel Xeon).", "Our DFT code, r²SCAN single point with electric field gradients on a coarser k-mesh as a check (4 atoms, 7,200 k-points, spin-polarised): 31 s on 16 vCPUs (Intel Xeon).", "Our DFT code, r²SCAN single point (4 atoms, 4,056 k-points, spin-polarised): 38 s on 16 vCPUs (AMD EPYC).", "Together these used 55 vCPU-minutes."]}}